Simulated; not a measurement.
{"formula": "Mg10PtBi4", "space_group": "I4/m", "property": "refractive index and optical absorption", "method": {"name": "r²SCAN with spin–orbit coupling, by independent particles, with the shift that would give HSE06's gap without the coupling, and without excitons, local fields or phonons", "program": "dft", "known_error": "In our tests it missed 15 measured gaps of compounds of Tl, Pb or Bi by 0.4 eV on average, mostly too low, and eight refractive indices were 4% too high."}, "notes": ["Each transition is smeared by 0.1 eV, which limits how well an onset is placed.", "The onsets share the error of HSE06's gap. In our tests on nine compounds of Pd, Pt or Ir without moments, none an oxide, fluoride or chloride, HSE06 missed the measured gap by 0.3 eV on average, either way.", "The remaining notes are on the crystal's structure and ground state.", "The ground state's two gaps alone don't show whether spin–orbit coupling has inverted the bands.", "Without spin–orbit coupling, the gap in r²SCAN+rVV10 of a compound of Pb, Bi or Po can be far wider than the real one, as it is in PbTe and Bi₂Te₃.", "With spin–orbit coupling a gap in r²SCAN+rVV10 is usually too narrow, unless the bands are inverted, so it needn't be nearer the real one than the gap without."], "values": {"refractive_index_at_long_wavelengths": 4.9, "electronic_permittivity": 24.0, "refractive_index_at_589_nm": 4.26, "refractive_index_at_589_nm_by_polarisation": {"across c": 4.27, "along c": 4.25}, "birefringence_at_long_wavelengths": 0.089, "birefringence_at_589_nm": 0.025, "abbe_number": null, "onset_of_direct_absorption_at_1_per_μm_eV": 0.24, "onset_above_band_gap_eV": 0.0, "onset_of_direct_absorption_at_10_per_μm_eV": 1.13, "direct_absorption_at_589_nm_per_μm": 57, "efficiency_of_an_ideal_solar_cell_0.5_μm_thick_by_direct_absorption_percent": 2.4}, "structure": {"cell": {"a": 10.773, "c": 6.84}, "sites": [["Mg", "4d", 0, 0.5, 0.25], ["Mg", "16i", 0.0894, 0.1776, 0.2209], ["Pt", "2a", 0, 0, 0], ["Bi", "8h", 0.1989, 0.4014, 0]], "relaxed_in": "r²SCAN+rVV10", "starting_structure": "a calculated one from the Alexandria database"}, "ground_state": {"method": "r²SCAN+rVV10", "program": "dft", "energy_above_hull_meV_per_atom": 0, "magnetic_order": "none"}, "notes_on_the_results": {"notes": ["Every transition is moved up by 0.04 eV, which without the coupling would make the least direct gap 0.65 eV, as in HSE06. The coupling narrows r²SCAN's least direct gap by 0.41 eV, to 0.20 eV, which the shift makes 0.24 eV. The band gap is taken as 0.24 eV too, since the change in r²SCAN's would leave the one in HSE06 at 0.25 eV, above that direct gap.", "Up to 7 eV, the mean ε₂, smoothed by 0.1 eV, has peaks of 22 at 2.1 eV and 20 at 3.3 eV.", "Light of 589 nm lies above the direct gap, so the index there is the real part of a complex one, which we haven't tested and which can change fast with the wavelength. The mean index doesn't rise from 656 nm to 486, where it is 4.62 and 3.18, so it has no Abbe number.", "Sunlight (AM1.5G) offers 69.0 mA/cm² above the band gap of 0.24 eV, of which a film 500 nm thick on a mirror, with no reflection at its front, absorbs 62.7. With only the radiative loss of a perfect absorber with that gap, a film's efficiency would be 2.4%.", "Without the coupling, by the same functional and shift, absorption would reach 1 per μm at 0.65 eV, which is 0.04 eV above its band gap of 0.61 eV; at 589 nm the absorption would be 62 per μm and the index 4.11; a film's efficiency would be 16.9%."]}, "run_times": {"this_property": ["r²SCAN single point, 2 runs (15 atoms): 9 s (32 k-points) and 12 s (96 k-points) on 4 vCPUs (AMD EPYC).", "r²SCAN single point with band energies, 2 runs (15 atoms, 81 k-points): 9 s (bands at 41 k-points) and 11 s (bands at 63 k-points) on 16 vCPUs (AMD EPYC).", "r²SCAN single point with band energies (15 atoms, 81 k-points, bands at 10 k-points): 11 s on 4 vCPUs (AMD EPYC).", "HSE06 single point with band energies (15 atoms, 45 k-points, bands at 7 k-points): 19 s on 16 vCPUs (AMD EPYC).", "r²SCAN+SOC single point with band energies (15 atoms, 45 k-points, with a search for the band edges over many further k-points): 10 s on 16 vCPUs (AMD EPYC).", "r²SCAN+SOC ground state and band symmetries (15 atoms, 4×4×4 k-mesh): 72 s on 16 vCPUs (AMD EPYC).", "r²SCAN+SOC single point with independent-particle optics (15 atoms, 192 k-points, 1,536-point k-mesh for the optics, 332 bands): 11 min on 16 vCPUs (AMD EPYC).", "r²SCAN single point with independent-particle optics (15 atoms, 192 k-points, 1,536-point k-mesh for the optics, 166 bands): 88 s on 16 vCPUs (AMD EPYC).", "r²SCAN single point with independent-particle optics (15 atoms, 96 k-points, 48-point k-mesh for the optics, 166 bands, k·p interpolation between the k-points): 92 s on 4 vCPUs (AMD EPYC).", "Together these used 3.9 vCPU-hours."]}}